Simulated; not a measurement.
{"formula": "La2NiGe3", "space_group": "Fmmm", "property": "Bader charges", "method": {"name": "r²SCAN, with Bader's analysis of the density", "program": "our DFT code", "known_error": "In our tests on over 100 crystals, our DFT code's and VASP's mean charges of an element differed by 0.01 e in the median, and by about 0.3 e at most, in perchlorates, where our DFT code's match a calculation with all the electrons."}, "notes": ["A Bader charge is not an oxidation state: in a salt it's usually smaller, and in an alloy it also counts how the atoms share the space.", "Our own script averages the atoms' charges, and gives any maximum of the density on a bond between two like atoms of a non-metal or metalloid to those atoms.", "Electrons between the atoms, as in an electride, count as an atom's unless the density has a maximum there."], "structure": {"cell": {"a": 8.383, "b": 8.812, "c": 14.498}, "sites": [["La", "8f", 0.25, 0.25, 0.25], ["La", "8h", 0, 0.2453, 0], ["Ni", "8i", 0, 0, 0.3338], ["Ge", "8i", 0, 0, 0.1737], ["Ge", "16n", 0.2382, 0, 0.4133]], "relaxed_in": "r²SCAN", "starting_structure": "a calculated one from the Alexandria database"}, "values": {"mean_charges_e": {"La": 1.51, "Ni": -0.59, "Ge": -0.81}, "mean_basin_volumes_Å3": {"La": 22.8, "Ni": 18.0, "Ge": 23.4}}, "ground_state": {"method": "r²SCAN", "program": "our DFT code", "energy_above_hull_meV_per_atom": 0, "magnetic_order": "none"}, "run_times": {"this_property": ["Our DFT code, r²SCAN single point with Bader charges (12 atoms, 360 k-points): 20 s on 16 vCPUs (AMD EPYC)."]}}